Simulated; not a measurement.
{"formula": "ZrTiO4", "space_group": "C2/m", "property": "effective masses", "method": {"name": "r²SCAN without spin–orbit coupling or phonons, as the bare bands' conductivity masses, averaged over each edge's carriers at 300 K", "program": "The DFT code and BoltzTraP2 26.3.1"}, "notes": ["A carrier's mass is the harmonic mean over directions.", "The distance to the next band is the least at one k-point, among the states within 0.1 eV of the edge.", "Coordinates of k are in the reciprocal axes of the conventional cell.", "The remaining notes are on the crystal's structure and ground state.", "In a wide-gap oxide of Ti, V, Nb, Ta, Mo or W, the gap in r²SCAN is typically 0 to 15% below the measured edge of absorption, by our tests."], "caution": "Some of these results are doubtful; see the notes after them.", "values": {"electron_mass_mₑ": 3.3, "electron_masses_by_direction_mₑ": {"along b": 1.9, "at 6° from the normal to the bc plane": 3.2, "at 6° from c": 18}, "electron_density_of_states_mass_mₑ": 4.8, "effective_density_of_conduction_states_at_300_K_per_cm3": 2.6e+20, "conduction_bottom_at": "zone-boundary point k = (0, 0, 0.5)", "distance_to_the_next_conduction_band_eV": 0.06, "hole_mass_mₑ": 4.3, "hole_masses_by_direction_mₑ": {"along b": 2.6, "at 29° from [101]": 4.3, "at 5° from [10−1]": 12}, "hole_density_of_states_mass_mₑ": 6.6, "effective_density_of_valence_states_at_300_K_per_cm3": 4.2e+20, "valence_top_at": "near k = (0.94, 0.25, −0.47)", "distance_to_the_next_valence_band_eV": 0.04}, "structure": {"cell": {"a": 12.681, "b": 3.86, "c": 6.814, "beta": 106.54}, "sites": [["Zr", "4i", 0.1959, 0, 0.2757], ["Ti", "4i", 0.0961, 0, 0.7012], ["O", "4i", 0.0551, 0, 0.3692], ["O", "4i", 0.1338, 0, 0.9795], ["O", "4i", 0.2554, 0, 0.6459], ["O", "4i", 0.369, 0, 0.3059]], "relaxed_in": "r²SCAN", "starting_structure": "a calculated one from the Alexandria database"}, "ground_state": {"method": "r²SCAN", "program": "dft", "energy_above_hull_meV_per_atom": 72, "magnetic_order": "none"}, "notes_on_the_results": {"notes": ["The remaining notes are on the crystal's structure and ground state.", "Another structure of this formula, one from Alexandria in space group P2/c, lies 67 meV per atom below the crystal."], "on_the_method": {"known_error": "We have no test on bands as narrow as its electrons' and holes', whose masses depend strongly on the functional, and whose real carriers often hop as small polarons."}}, "run_times": {"this_property": ["r²SCAN single point with band energies, 5 runs (12 atoms, 72 k-points): from 9 s (bands at 292 k-points) to 11 s (bands at 109 k-points) on 16 vCPUs (AMD EPYC), summing to 48 s.", "r²SCAN single point with band energies (12 atoms, 72 k-points, bands at 1 k-point): 6 s on 4 vCPUs (AMD EPYC).", "BoltzTraP2, band interpolation and Boltzmann transport (12 atoms, 5 bands, 556 irreducible k-points): 9 s on 4 vCPUs (AMD EPYC).", "Together these used 14 vCPU-minutes."]}}